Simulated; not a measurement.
{"formula": "Ag2O", "space_group": "Cmcm", "property": "Bader charges", "method": {"name": "r²SCAN, with Bader's analysis of the density", "program": "our DFT code", "known_error": "In our tests on over 100 crystals, our DFT code's and VASP's mean charges of an element differed by 0.01 e in the median, and by about 0.3 e at most, in perchlorates, where our DFT code's match a calculation with all the electrons."}, "notes": ["A Bader charge is not an oxidation state: in a salt it's usually smaller, and in an alloy it also counts how the atoms share the space.", "Our own script averages the atoms' charges, and gives any maximum of the density on a bond between two like atoms of a non-metal or metalloid to those atoms.", "The remaining notes are on the crystal's structure and ground state.", "r²SCAN puts Cu's and Ag's filled d levels too high, so such a compound's gap is typically 0.8 to 1.5 eV too narrow, and can close."], "structure": {"cell": {"a": 4.432, "b": 5.726, "c": 7.445}, "sites": [["Ag", "4a", 0, 0, 0], ["Ag", "4c", 0, 0.3985, 0.25], ["O", "4c", 0, 0.8259, 0.25]], "relaxed_in": "r²SCAN", "starting_structure": "a calculated one from the Open Quantum Materials Database"}, "values": {"mean_charges_e": {"Ag": 0.5, "O": -1.0}, "mean_basin_volumes_Å3": {"Ag": 18.1, "O": 11.1}}, "ground_state": {"method": "r²SCAN", "program": "our DFT code", "energy_above_hull_meV_per_atom": 29, "magnetic_order": "none"}, "notes_on_the_results": {"notes": ["The remaining notes are on the crystal's structure and ground state.", "The crystal lies 29 meV per atom above another structure of this formula, a measured one (COD 1010486) in space group Pn-3m."]}, "run_times": {"this_property": ["Our DFT code, r²SCAN single point with Bader charges (6 atoms, 400 k-points): 14 s on 4 vCPUs (Intel Xeon)."]}}